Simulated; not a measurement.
{"formula": "Na2Pd(NO3)4", "space_group": "P2_1/c", "property": "band gap", "method": {"name": "HSE06, without phonons or spin–orbit coupling, but for the values that name the coupling", "program": "dft", "known_error": "We have no test on such crystals, and in our tests on nine compounds of Pd, Pt or Ir without moments, none an oxide, fluoride or chloride, HSE06 missed the measured gap by 0.3 eV on average, either way."}, "notes": ["If this gap lies between the filled and the empty d levels of Pd, excitations within that shell can absorb light far below it.", "Coordinates of k are in the reciprocal axes of the conventional cell."], "values": {"band_gap_eV": 3.93, "gap_type": "direct", "valence_top_at": "zone-boundary point k = (0.5, 0, 0)", "conduction_bottom_at": "zone-boundary point k = (0.5, 0, 0)", "least_direct_gap_eV": 3.93, "band_gap_with_spin_orbit_eV": 3.91}, "structure": {"cell": {"a": 7.081, "b": 7.836, "c": 8.941, "beta": 92.61}, "sites": [["Na", "4e", 0.276, 0.0654, 0.3813], ["Pd", "2a", 0, 0, 0], ["N", "4e", 0.1444, 0.1029, 0.7206], ["N", "4e", 0.3141, 0.7182, 0.5682], ["O", "4e", 0.0519, 0.5221, 0.1779], ["O", "4e", 0.1484, 0.1462, 0.8619], ["O", "4e", 0.1755, 0.6977, 0.4693], ["O", "4e", 0.237, 0.1931, 0.6389], ["O", "4e", 0.3431, 0.6136, 0.6682], ["O", "4e", 0.4107, 0.6521, 0.0526]], "relaxed_in": "r²SCAN", "starting_structure": "a measured one from the Crystallography Open Database"}, "ground_state": {"method": "r²SCAN", "program": "dft", "energy_above_hull_meV_per_atom": 0, "band_gap_eV": 2.19, "magnetic_order": "none"}, "notes_on_the_results": {"notes": ["The valence bands are as high at the zone-boundary point k = (0.5, 0.5, −0.5), to within 0.01 eV.", "The gap with spin–orbit coupling is HSE06's, less the 0.02 eV that the coupling takes from the gap in r²SCAN on this structure."]}, "run_times": {"this_property": ["HSE06 single point with band energies (38 atoms, 24 k-points, bands at 5 k-points): 54 s on 32 vCPUs (AMD EPYC).", "r²SCAN+SOC single point with band energies (38 atoms, 24 k-points, with a search for the band edges over many further k-points): 36 s on 16 vCPUs (AMD EPYC).", "Together these used 38 vCPU-minutes.", "Of these, the runs added for a study of the band edges with spin–orbit coupling (methods run: r²SCAN+SOC) used 9.6 vCPU-minutes.", "A calculation may also rest on runs that weren't added for it."]}}